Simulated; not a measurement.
{"formula": "Rb2MgSnCl6", "space_group": "Fm-3m", "property": "Mössbauer parameters", "of": {"nucleus": "119Sn"}, "method": {"name": "r²SCAN+rVV10", "program": "dft", "known_error": "In our tests its isomer shifts missed 27 measured ones by 0.12 mm/s on average, and its splittings were typically a quarter off, and too large for tin(II)."}, "notes": ["The parameters are for atoms at rest. Velocities are for the γ ray of 23.87 keV.", "The isomer shift is against CaSnO₃ or SnO₂, from the density at the nucleus by a straight line that is fitted to the measured shifts of 27 sites. How well it ranks similar crystals hasn't been tested.", "The values leave out spin–orbit coupling.", "The remaining notes are on the crystal's structure and ground state.", "The gap of a halide in r²SCAN+rVV10 is typically 25 to 35% too narrow, by our tests."], "structure": {"cell": {"a": 10.478}, "sites": [["Rb", "8c", 0.25, 0.25, 0.25], ["Mg", "4a", 0, 0, 0], ["Sn", "4b", 0.5, 0.5, 0.5], ["Cl", "24e", 0.2365, 0, 0]], "relaxed_in": "r²SCAN+rVV10", "starting_structure": "a calculated one from the Open Quantum Materials Database"}, "values": {"sites": {"Sn": {"isomer_shift_mm_per_s": 4.42, "quadrupole_splitting_mm_per_s": 0}}}, "ground_state": {"method": "r²SCAN+rVV10", "program": "dft", "energy_above_hull_meV_per_atom": 45, "magnetic_order": "none"}, "notes_on_the_results": {"notes": ["By Löwdin's projections, Sn's valence shell holds 1.94 s and 1.34 p electrons. These counts move charge from anions to cations, so they compare only between sites with like neighbours, and to about 0.03 electron. In a few test crystals an s electron was worth about +3.6 mm/s of shift, and a p electron −0.4."]}, "run_times": {"this_property": ["r²SCAN+rVV10 single point with electric field gradients (10 atoms, 5×5×5 k-mesh): 11 s on 4 vCPUs (Intel Xeon).", "r²SCAN+rVV10 single point (10 atoms, 5×5×5 k-mesh): 11 s on 4 vCPUs (Intel Xeon).", "Together these used 88 vCPU-seconds."]}}